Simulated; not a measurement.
{"formula": "Cs2SbCl4F2", "space_group": "P-1", "property": "band gap", "method": {"name": "HSE06, without phonons or spin–orbit coupling, but for the values that name the coupling", "program": "dft", "known_error": "We have no test on such magnets, and in our tests on 44 magnetic insulators of 3d metals HSE06 missed the measured gap by 0.7 eV on average."}, "notes": ["Whether the gap is direct is judged in the zone of the magnetic cell, which is twice as large as the crystal's primitive cell and folds its bands.", "That is with the moments along c, and is only an estimate, since a magnet's band edges may be other states in the two methods.", "The remaining notes are on the crystal's structure and ground state.", "r²SCAN+rVV10 can choose the wrong magnetic order, or give one to a crystal that really has none."], "caution": "The crystal's structure or ground state is in some doubt; see the notes after the results.", "values": {"band_gap_eV": 1.11, "gap_type": "indirect", "least_direct_gap_eV": 1.15, "band_gap_with_spin_orbit_eV": 1.11, "sizes_of_the_largest_moments_within_atomic_spheres_μB": {"Sb": 0.13, "Cl": 0.11}}, "structure": {"cell": {"a": 5.928, "b": 6.905, "c": 6.98, "alpha": 62.17, "beta": 81.74, "gamma": 78.93}, "sites": [["Cs", "2i", 0.3263, 0.3391, 0.3137], ["Sb", "1a", 0, 0, 0], ["Cl", "2i", 0.1832, 0.8447, 0.3573], ["Cl", "2i", 0.2151, 0.329, 0.8358], ["F", "2i", 0.2571, 0.8212, 0.8982]], "relaxed_in": "r²SCAN+rVV10", "starting_structure": "a calculated one from the Alexandria database"}, "ground_state": {"method": "r²SCAN+rVV10", "program": "dft", "energy_above_hull_meV_per_atom": 81, "band_gap_eV": 0.45, "band_gap_with_spin_orbit_eV": 0.45, "magnetic_order": "antiferromagnetic"}, "notes_on_the_results": {"notes": ["Spin–orbit coupling doesn't change the gap in r²SCAN+rVV10 on this structure, and so is taken not to change HSE06's.", "The remaining notes are on the crystal's structure and ground state.", "The crystal's relaxation began in space group C2/m with 9 atoms in the primitive cell, and didn't keep that symmetry.", "By the formula's charges, its Sb has a partly filled s shell, so in the real crystal those ions may split into two valences, and have no moments. In our tests the lowest forms of BaBiO₃, SrBiO₃ and BiO₂ had two Bi sites and no moments."]}, "run_times": {"this_property": ["HSE06 single point with band energies (18 atoms, 18 k-points, bands at 10 k-points, spin-polarised): 97 s on 16 vCPUs (Intel Xeon)."]}}